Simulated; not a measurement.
{"formula": "LaMnCuGe2", "space_group": "I-4m2", "property": "plasma frequency and Fermi velocity", "method": {"name": "r²SCAN", "program": "The DFT code and BoltzTraP2 26.3.1", "known_error": "In our tests on 28 metals, its plasma frequencies missed the measured ones by 13% in the median and were mostly too high, most of all in the magnets Fe and FeSn, at 1.7 and 2.6 times the measured."}, "notes": ["BoltzTraP2 interpolated the bands from 210 irreducible k-points. The sums over the Fermi surface are at 300 K, without spin–orbit coupling. The plasma frequency is Drude's, unscreened. All electrons are taken to have one mean free path λ, which isn't calculated. Correlations that make electrons heavier are left out.", "These are the figures of the magnetic order that is given, and can change much with that order.", "The remaining notes are on the crystal's structure and ground state.", "r²SCAN can give a metal moments that are too large, or that the real one lacks, and can choose the wrong order."], "values": {"plasma_frequency_eV": 3.62, "rms_fermi_velocity_1e5_m_per_s": 4.94, "resistivity_times_mean_free_path_1e-16_ohm_m2": 20.8, "lowest_plasma_frequency_eV": 3.56, "highest_plasma_frequency_eV": 3.73, "resistivity_times_mean_free_path_along_best_axis_1e-16_ohm_m2": 17.0, "resistivity_times_mean_free_path_along_worst_axis_1e-16_ohm_m2": 23.4, "spin_polarisation_of_current_percent": 42}, "structure": {"cell": {"a": 4.232, "c": 10.58}, "sites": [["La", "2a", 0, 0, 0], ["Mn", "2c", 0, 0.5, 0.25], ["Cu", "2d", 0, 0.5, 0.75], ["Ge", "4e", 0, 0, 0.378]], "relaxed_in": "r²SCAN", "starting_structure": "a calculated one from the Materials Project"}, "ground_state": {"method": "r²SCAN", "program": "dft", "energy_above_hull_meV_per_atom": 20, "magnetic_order": "ferromagnetic"}, "notes_on_the_results": {"notes": ["The plasma frequency is 3.56 eV in the ab plane and 3.73 along c, with a root mean square of 3.62.", "The resistivity times λ is 23.4 × 10⁻¹⁶ Ω m² in the ab plane and 17.0 along c, with a harmonic mean of 20.8.", "The mean plasma frequency is 3.05 eV for the majority spin and 1.95 eV for the minority spin, which add in squares. In these sums the two spins have 0.13 and 0.26 states per eV and atom, with root-mean-square velocities of 7.20 and 3.26 × 10⁵ m/s. With one relaxation time, the current's spin polarisation is 42%, in favour of the majority spin."]}, "run_times": {"this_property": ["r²SCAN single point with band energies (5 atoms, 972 k-points, bands at 89 k-points, spin-polarised): 34 s on 4 vCPUs (AMD EPYC).", "r²SCAN single point with band energies, 2 runs (5 atoms, 972 k-points, spin-polarised): 18 s (bands at 210 k-points) and 24 s (bands at 320 k-points) on 16 vCPUs (AMD EPYC).", "BoltzTraP2, band interpolation and Boltzmann transport, 2 runs (5 atoms, 6 bands): 9 s (89 irreducible k-points) and 9 s (210 irreducible k-points) on 4 vCPUs (AMD EPYC).", "Together these used 15 vCPU-minutes."]}}